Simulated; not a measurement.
{"formula": "CdS", "space_group": "P6_3mc", "property": "a dopant's or impurity's charge states, levels and formation energy", "of": {"defect": "Gd on Cd's site"}, "series": ["Guests on Cd's site in CdS (P6_3mc)", "Gd on Cd's site in different crystals"], "results": {"r²SCAN+rVV10": {"method": {"name": "r²SCAN+rVV10 supercell at one k-point, searched from several starting structures in PBEsol, corrected for its size, and set against HSE06's band edges, with the energies of the states that are stable or nearly so from a larger supercell of 96 atoms, with the 4f electrons of Gd held in the core, as many as Gd³⁺ has", "program": "VASP 6.6.1 for the supercells and the alignment of the band edges, and our DFT code for the host's permittivities, gap in HSE06 and competing phases, with our own scripts for the search, the relaxations and the size correction", "known_error": "As it's run here, 16 levels of single donors were 0.12 eV from measured ones on average, or 39% of their mean depth. It gave no value for 4 more, which may be the harder ones. The tests of the method as it's run here weren't blind: the calculation, and our rules for which values count, were refined after results on those cases had been seen, though nothing was fitted to them. With earlier builds and no larger supercell, a blind test missed our pass mark on 20 donors, whose depths were 0.15 eV from measured ones on average (75% of the mean depth). Any level at which the 4f shell of Gd gains or loses an electron is missing, and so is any charge that needs one. Formation energies were checked only for 8 interstitial 3d metals in Si, and were 0.43 eV (16%) from measured ones on average, and mostly too low.", "formation_energies": "They are VASP's, all raised by 0.09 eV, which is our DFT code's difference from it on single points at a charge of +1, each with its own elements. That is because VASP's PAW files here are lighter."}, "values": {"host_band_gap_in_HSE06_eV": 2.23, "stable_charges": [1, 0], "transition_levels": [{"charges": "+1/0", "rests_on": "a hydrogen-like model with r²SCAN's band mass", "above_valence_band_eV": 2.2, "below_conduction_band_eV": 0.03, "kind": "shallow donor"}], "formation_energy_with_fermi_level_at_valence_band_top_eV": {"+1": -0.75, "0": 1.45}, "formation_energy_with_fermi_level_in_mid_gap_eV": 0.36, "growth_for_these_energies": {"favours_the_defect": "most", "chemical_potentials_from_elements_at_0_K_eV": {"Gd": -3.68, "Cd": 0.0}, "in_equilibrium_with": ["elemental Cd", "solid Gd₂S₃ from the Materials Project"]}}, "bader_charges": {"method": "Bader's partition of r²SCAN+rVV10's density in our DFT code, on VASP's structures and spins, in units of e. They are usually much smaller than formal charges.", "by_the_cell's_charge": {"+1": {"guest": 1.93, "atom_that_it_replaces": 0.94, "nearest_neighbours": [{"element": "S", "count": 4, "mean_charge": -1.06, "in_the_perfect_crystal": -0.94}]}}}, "second_code": {"method": "Our DFT code repeated the stable states in r²SCAN+rVV10 as single points on VASP's structures and spins, with its own PAW files and its own energies of the elements. It then searched each for a lower electronic state, with the spin free and the atoms held. The structures, the band edges, any change in a larger supercell and any hydrogen-like estimate are taken from the first calculation, so those aren't checked.", "formation_energy_from_the_elements_in_mid_gap": {"VASP_eV": -3.41, "dft_eV": -3.32, "difference_as_percent": 2.6}, "search_by_charge": {"+1": "It found no state more than 0.05 eV lower."}}}, "HSE06": {"method": {"name": "HSE06 supercell at one k-point, with the atoms relaxed from where r²SCAN+rVV10 left them after a search in PBEsol, and corrected for its size, with r²SCAN+rVV10's changes of energy in a larger supercell of 96 atoms, with the 4f electrons of Gd held in the core, as many as Gd³⁺ has", "program": "Our DFT code, after the semilocal runs in VASP 6.6.1, with our own scripts for the search, the relaxations and the size correction", "known_error": "As it's run here, 19 levels of single donors were 0.10 eV from measured ones on average, or 32% of their mean depth. It gave no value for 1 more, which may be the harder ones. The tests of the method as it's run here weren't blind: the calculation, and our rules for which values count, were refined after results on those cases had been seen, though nothing was fitted to them. With an earlier build of VASP, no larger supercell and the atoms held, a blind test missed our pass mark on 20 donors, whose depths were 0.13 eV from measured ones on average (59% of the mean depth). Any level at which the 4f shell of Gd gains or loses an electron is missing, and so is any charge that needs one."}, "values": {"host_band_gap_eV": 2.23, "stable_charges": [1, 0], "transition_levels": [{"charges": "+1/0", "rests_on": "a hydrogen-like model with r²SCAN's band mass", "above_valence_band_eV": 2.2, "below_conduction_band_eV": 0.03, "kind": "shallow donor"}]}}, "DD-RSH-CAM": {"method": {"name": "DD-RSH-CAM supercell at one k-point, with the atoms relaxed from where r²SCAN+rVV10 left them after a search in PBEsol, and corrected for its size, with r²SCAN+rVV10's changes of energy in a larger supercell of 96 atoms, with the 4f electrons of Gd held in the core, as many as Gd³⁺ has", "program": "Our DFT code, after the semilocal runs in VASP 6.6.1, with our own scripts for the search, the relaxations and the size correction", "known_error": "As it's run here, 20 levels of single donors were 0.15 eV from measured ones on average, or 50% of their mean depth, and mostly too deep. The tests of the method as it's run here weren't blind: the calculation, and our rules for which values count, were refined after results on those cases had been seen, though nothing was fitted to them. With an earlier build of VASP, no larger supercell and the atoms held, a blind test missed our pass mark on 17 donors, whose depths were 0.19 eV from measured ones on average (79% of the mean depth). Any level at which the 4f shell of Gd gains or loses an electron is missing, and so is any charge that needs one."}, "values": {"host_band_gap_eV": 2.81, "stable_charges": [1, 0], "transition_levels": [{"charges": "+1/0", "rests_on": "a hydrogen-like model with r²SCAN's band mass", "above_valence_band_eV": 2.78, "below_conduction_band_eV": 0.03, "kind": "shallow donor"}]}}}, "agreement": "The functionals r²SCAN+rVV10, HSE06 and DD-RSH-CAM agree that this defect can turn positive (a donor level), and that it is stable at a charge of +1 and 0. A level counts here however deep it is, and needn't dope the crystal. The one level that can be compared is (+1/0): r²SCAN+rVV10, HSE06 and DD-RSH-CAM make it shallow by the same hydrogen-like model, and differ by under 1% of the gap. These results aren't independent: the hybrids start from r²SCAN+rVV10's structures and spins, or from each other's, and try no other charge, and r²SCAN+rVV10 takes HSE06's band edges.", "formation_energy_from_the_elements_in_mid_gap": {"about": "The guest comes from its element at 0 K, and any atom that it replaces returns to its own, so no compound limits their chemical potentials. The Fermi level is in the middle of HSE06's gap, and each method has its own lowest charge there. The elements have r²SCAN's structures and magnetic orders in each method, but for weak moments and moves worth under 0.05 eV, and any change that r²SCAN found in a larger supercell is added in each. Unless it's noted otherwise, the r²SCAN and rev-vdW-DF2 values are VASP's, shifted by our DFT code's difference from it on single points in r²SCAN. The HSE06 value comes from the same code and supercells as its levels, with no dispersion forces. The rev-vdW-DF2 value comes from single points in VASP on r²SCAN's structures and spins, at each charge within 0.5 eV of the lowest in r²SCAN. HSE06's and rev-vdW-DF2's formation energies haven't been checked against measurements. The 4f electrons of Gd are held in the core, in the metal too, which may move all these values alike by some tenths of an eV.", "r²SCAN+rVV10": {"program": "VASP, shifted towards our DFT code", "charge": 1, "energy_eV": -3.32}, "HSE06": {"program": "our DFT code", "charge": 1, "energy_eV": -3.3, "by_charge_with_fermi_level_at_valence_band_top_eV": {"+1": -4.41}}, "rev-vdW-DF2": {"program": "VASP, shifted towards our DFT code", "charge": 1, "energy_eV": -2.99}, "agreement": {"on_the_sign": "they agree", "spread_eV": 0.33, "spread_as_percent_of_the_mean_size": 10}}, "explaining_quantities": {"about": "These are for the first supercell, and the charges that came out stable, except those whose energy is only an estimate. Each functional relaxes from the last one's structure, and stops once it's predicted to gain under 8 meV more (16 in r²SCAN, after its first step), so distances may be a few hundredths of an Å off its own minimum, or still the last one's. One k-point can split bonds that should be equal, by as much as 6% for a soft centre in a narrow gap, and so a splitting of that size doesn't show a real distortion. A guest's move off its site may be false too. Orbitals are Kohn–Sham ones at the supercell's one k-point, which misses the band edges, and count from that functional's own valence-band top with no correction for the cell's charge, so they aren't transition levels. The nearest atoms needn't all be bonded.", "host_band_edges_on_r²SCAN+rVV10's_structure_with_the_mean_potentials_aligned": {"r²SCAN+rVV10": {"valence_band_top_eV": 0.0, "conduction_band_bottom_eV": 1.6}, "HSE06": {"valence_band_top_eV": -0.38, "conduction_band_bottom_eV": 1.85}}, "host_static_permittivity_in_r²SCAN_principal_values": [8.5, 8.5, 9.1], "r²SCAN+rVV10": {"moments_and_shares": "within VASP's atomic spheres", "nearest_atoms_of_the_replaced_atom_Å": {"S": [2.53, 2.53, 2.53, 2.54]}, "by_charge": {"+1": {"no_atom_moved_in_this_functional": true, "nearest_atoms_Å": {"S": [2.62, 2.62, 2.62, 2.62]}, "guest_off_its_site_Å": 0.07, "largest_move_of_a_host_atom_Å": 0.12, "the_cell's_moment_μB": 0, "highest_filled_orbital": {"eV": -0.27, "percent_on_the_guest": 1}, "lowest_empty_orbital": {"eV": 2.48, "percent_on_the_guest": 2}}}}, "HSE06": {"moments_and_shares": "Hirshfeld's and Voronoi's, in our DFT code", "nearest_atoms_of_the_replaced_atom_Å": {"S": [2.53, 2.53, 2.53, 2.54]}, "by_charge": {"+1": {"nearest_atoms_Å": {"S": [2.64, 2.64, 2.64, 2.64]}, "guest_off_its_site_Å": 0.08, "largest_move_of_a_host_atom_Å": 0.14, "the_cell's_moment_μB": 0, "highest_filled_orbital": {"eV": -0.28, "percent_on_the_guest": 0}, "lowest_empty_orbital": {"eV": 3.13, "percent_on_the_guest": 2}}}}, "DD-RSH-CAM": {"moments_and_shares": "Hirshfeld's and Voronoi's, in our DFT code", "nearest_atoms_of_the_replaced_atom_Å": {"S": [2.53, 2.53, 2.53, 2.54]}, "by_charge": {"+1": {"nearest_atoms_Å": {"S": [2.64, 2.64, 2.64, 2.65]}, "guest_off_its_site_Å": 0.08, "largest_move_of_a_host_atom_Å": 0.14, "the_cell's_moment_μB": 0, "highest_filled_orbital": {"eV": -0.29, "percent_on_the_guest": 0}, "lowest_empty_orbital": {"eV": 3.75, "percent_on_the_guest": 2}}}}}, "structure": {"host": {"relaxed_in": "r²SCAN+rVV10", "relaxed_by": "our DFT code", "cell": {"a": 4.144, "c": 6.736}, "sites": [["Cd", "2b", "1/3", "2/3", 0], ["S", "2b", "1/3", "2/3", 0.3768]], "starting_structure": "a measured one from the Crystallography Open Database"}, "defect_in_r²SCAN+rVV10": {"supercell_vectors_Å": [[8.287, 0.0, -6.736], [-4.144, 7.177, -6.736], [4.144, 7.177, 6.736]], "the_16_nearest_atoms_from_the_guest_by_charge_Å": {"+1": [["S", -2.16, -1.25, -0.8], ["S", 0.0, 2.5, -0.8], ["S", 2.16, -1.24, -0.79], ["S", 0.02, 0.01, 2.62], ["S", 0.02, 0.01, -4.08], ["Cd", -2.08, -1.21, -3.37], ["Cd", 0.02, 2.44, -3.36], ["Cd", 2.12, -1.21, -3.36], ["Cd", -4.21, 0.01, 0.07], ["Cd", -2.08, -1.21, 3.45], ["Cd", -2.12, 3.64, 0.08], ["Cd", -2.09, -3.66, 0.08], ["Cd", 2.12, 3.64, 0.07], ["Cd", 2.1, -3.66, 0.07], ["Cd", 4.22, 0.01, 0.08], ["Cd", 0.01, 2.44, 3.45]]}}}, "notes": {"on all the methods": ["Charges from +1 to −1 were calculated, in a supercell of 48 atoms whose images lie 10.7 Å apart. There, at one mean-value k-point, away from Γ, VASP relaxed 16 defect structures with PBEsol, and then, with r²SCAN+rVV10, the best at each charge that the defect held. A relaxation stops, often at its first step in the second functional, once it is predicted to gain under 4 meV more in the first or 8 meV in the second (16 after its first step), and that gain is counted. One that runs out of steps may have up to 50 meV left. The size correction (after Kumagai and Oba) uses a static permittivity of 8.5 to 9.1 by axis. Of the structures in PBEsol, 4 began from random distortions, at a charge of +1. Where PBEsol left other forms near the best there, the lowest few were relaxed in r²SCAN+rVV10 too. Last, one in PBEsol began from the best structure of a nearby charge. That stage found no clearly lower state that is counted.", "The 4f electrons of Gd are held in the core, so any band edge, level or trapping that they would bring is left out. At a charge of −1 the extra electrons spread widely from each of the search's usual starting structures that settled in PBEsol, whose conduction band lies too low. So four distorted starting structures were relaxed again at a k-point where that band lies 0.78 eV higher. The lowest structure that kept those electrons localised was relaxed in r²SCAN+rVV10 at the usual k-point, and kept them there too.", "Only the nearest neighbours are listed, so longer bonds may be left out.", "Every value leaves out spin–orbit coupling, which in r²SCAN+rVV10 hardly changes the host's gap.", "The host was relaxed with its symmetry kept. On a coarser k-mesh that both codes took, VASP's gap with the supercell's PAW files differs from our DFT code's in HSE06 by −0.007 eV (−0.3%), and in DD-RSH-CAM by +0.011 eV (+0.4%).", "DD-RSH-CAM's share of exact exchange comes from the electronic permittivity in r²SCAN, and wasn't made self-consistent. Fitted to the screening in the random-phase approximation on r²SCAN's bands, its inverse range is 1.25 Å⁻¹.", "The search can still miss a lower structure. In 91 settled defects of a random sample, twelve further random starting structures at each charge that they held lowered the least energy at some Fermi level by over 0.1 eV in 11, in r²SCAN's first supercell. The median of those falls was 0.4 eV (17% of the gap), and the largest 1.9 eV. Counting unstable charges too, 27 of 424 states fell by over 0.1 eV. This record's values include no such further random structures.", "To scale any error here, 0.1 eV is 4.5% of this crystal's gap in HSE06. The tests and other runs of ours that the methods' notes cite mostly used earlier builds of the programs."], "on r²SCAN+rVV10": ["Aligned by the mean electrostatic potential, HSE06's valence-band top lies 0.38 eV below r²SCAN+rVV10's, and its conduction-band bottom 0.26 eV above r²SCAN+rVV10's, whose gap is 1.60 eV with the supercell's settings. Unless it is said below, a deep level stays put while those edges move, so its depth changes by that edge's shift.", "With r²SCAN+rVV10, VASP also relaxed the states that are stable or nearly so in a larger supercell, of 96 atoms whose images lie 13.5 Å apart, and corrected them likewise. That changed their energies by −0.01 eV at +1. The results include those changes, while the structures are the first cell's. Any other charge takes the change of the nearest one that was repeated. Counting from the valence-band top, the first cell alone gave (+1/0) shallow, about 0.03 eV from the conduction-band bottom by a hydrogen-like model.", "The level (+1/0) is shallow: no deeper state of its electron was found by a search that began in PBEsol, and a hydrogen-like model with a calculated band mass of 0.17 free-electron masses binds it by roughly 0.03 eV.", "At a charge of +1, it has 4 S at 2.62 Å, where Cd had 4 S at 2.53 Å.", "With the Fermi level at the valence-band top, the formation energy is 5.32 eV at a charge of −1. By these runs that charge is never stable, and in a larger cell the defect may not keep it.", "With the Fermi level less than 0.75 eV above the valence-band top its energy is below zero, so it would form until it had pushed the Fermi level back.", "The chemical potentials rest on energies at 0 K in r²SCAN+rVV10, by our DFT code, of the elements, the host and any competing phases, each relaxed within its symmetry and searched for lower magnetic states in small cells. Those phases were picked from lists of known and predicted crystals by earlier calculations and learned potentials' estimates, so one may have been missed. Unmeasured cells that seem to be only the host with a little of the guest weren't counted.", "In our DFT code's runs too the 4f electrons of Gd were held in the core, which can put a potential that is counted from the metal some tenths of an eV off."], "on HSE06": ["Our DFT code then relaxed the perfect cell and three of the defect's structures in HSE06, on the same lattice but without dispersion forces. The perfect cell's atoms hardly moved. The valence-band top and the gap of 2.23 eV are HSE06's by our DFT code for the crystal's own cell, whose atoms were relaxed likewise, but on a k-mesh and with its symmetry kept. That hardly changed the gap.", "At each structure's end our DFT code searched for a lower electronic state, with the net spin free. The atoms were held in that search, so it can miss a state that is lower only once they have moved. For the states that count it found none more than 0.03 eV lower.", "With r²SCAN+rVV10, VASP also relaxed the states that are stable or nearly so in a larger supercell, of 96 atoms whose images lie 13.5 Å apart, and corrected them likewise. That changed their energies by −0.01 eV at +1. HSE06 wasn't run in that cell, and its energies at those charges are given the same changes. Any other charge takes the change of the nearest one that was repeated.", "As the Fermi level rises through the gap, the defect's charge goes from +1 to 0. (+1/0) is shallow: no deeper state of its electron was found, and a hydrogen-like model with a calculated band mass of 0.17 free-electron masses binds it by roughly 0.03 eV. No negative state was found to be stable in the gap.", "Counting from the valence-band top, the study from r²SCAN+rVV10's energies, in the same gap, has (+1/0) shallow, about 0.03 eV from the conduction-band bottom by a hydrogen-like model.", "At a charge of +1, it has 4 S at 2.64 Å, where Cd had 4 S at 2.53 Å.", "In HSE06 some of the charge is in a band at a charge of 0, so that state is left out.", "The defect's own relaxation in HSE06 gained 0.00 eV at +1 and 0.02 eV at −1.", "These further numbers aren't settled. A state at a charge of 0 isn't counted, since some of the charge is in a band. If it is counted, then by HSE06's own states, at +1, 0 and −1, (+1/0) lies 0.64 eV inside the conduction band. The energy of so spread an electron depends on the cell. At its one k-point, the perfect crystal's lowest empty level lies 0.93 eV above the conduction-band bottom, and the electron gains up to 0.11 eV by exchange with itself.", "A shallow level's depth isn't the hybrid's own, since the model takes the mass and permittivity that the study in r²SCAN used."], "on DD-RSH-CAM": ["Our DFT code then relaxed the perfect cell and three of the defect's structures in DD-RSH-CAM, on the same lattice but without dispersion forces. The perfect cell's atoms hardly moved. The valence-band top and the gap of 2.81 eV are DD-RSH-CAM's by our DFT code for the crystal's own cell, whose atoms were relaxed likewise, but on a k-mesh and with its symmetry kept. That hardly changed the gap. DD-RSH-CAM's share of exact exchange falls from 100% at short range to 18% at long range, which is the inverse of the crystal's electronic permittivity, and is half way between at 0.4 Å.", "At each structure's end our DFT code searched for a lower electronic state, with the net spin free. The atoms were held in that search, so it can miss a state that is lower only once they have moved. For the states that count it found none more than 0.03 eV lower.", "With r²SCAN+rVV10, VASP also relaxed the states that are stable or nearly so in a larger supercell, of 96 atoms whose images lie 13.5 Å apart, and corrected them likewise. That changed their energies by −0.01 eV at +1. DD-RSH-CAM wasn't run in that cell, and its energies at those charges are given the same changes. Any other charge takes the change of the nearest one that was repeated.", "As the Fermi level rises through the gap, the defect's charge goes from +1 to 0. (+1/0) is shallow: no deeper state of its electron was found, and a hydrogen-like model with a calculated band mass of 0.17 free-electron masses binds it by roughly 0.03 eV. No negative state was found to be stable in the gap.", "Counting from the valence-band top, the study from r²SCAN+rVV10's energies, in HSE06's gap of 2.2 eV, has (+1/0) shallow, about 0.03 eV from the conduction-band bottom by a hydrogen-like model.", "At a charge of +1, it has 4 S at 2.64 Å, where Cd had 4 S at 2.53 Å.", "In DD-RSH-CAM some of the charge is in a band at a charge of 0, so that state is left out.", "The defect's own relaxation in DD-RSH-CAM gained 0.00 eV at +1 and 0.02 eV at −1.", "These further numbers aren't settled. A state at a charge of 0 isn't counted, since some of the charge is in a band. If it is counted, then by DD-RSH-CAM's own states, at +1, 0 and −1, (+1/0) lies 0.47 eV inside the conduction band. The energy of so spread an electron depends on the cell. At its one k-point, the perfect crystal's lowest empty level lies 0.98 eV above the conduction-band bottom, and the electron gains up to 0.31 eV by exchange with itself.", "A shallow level's depth isn't the hybrid's own, since the model takes the mass and permittivity that the study in r²SCAN used."]}, "run_times": ["HSE06 single point, with a search for lower states, in our DFT code (48 atoms): 191 s on 8 vCPUs (AMD EPYC).", "HSE06 relaxation, with a search for lower states, in our DFT code, 4 runs (48 atoms): 204 to 270 s each on 8 vCPUs (AMD EPYC, Intel Xeon).", "HSE06 band edges of the host in our DFT code (4 atoms): 7 s on 16 vCPUs (AMD EPYC).", "HSE06 relaxation of the host's own cell in our DFT code (4 atoms): 7 s on 8 vCPUs (AMD EPYC).", "DD-RSH-CAM single point, with a search for lower states, in our DFT code (48 atoms): 533 s on 8 vCPUs (Intel Xeon).", "DD-RSH-CAM relaxation, with a search for lower states, in our DFT code, 4 runs (48 atoms): 302 to 976 s each on 8 vCPUs (AMD EPYC, Intel Xeon).", "DD-RSH-CAM band edges of the host in our DFT code (4 atoms): 11 s on 16 vCPUs (AMD EPYC).", "DD-RSH-CAM relaxation of the host's own cell in our DFT code (4 atoms): 24 s on 8 vCPUs (Intel Xeon).", "HSE06 single point of a reference in our DFT code, 2 runs (2 atoms): 19 to 38 s each on 8 vCPUs (AMD EPYC).", "r²SCAN+rVV10 single point, with a search for lower states, in our DFT code, 2 runs (48 atoms): 33 to 115 s each on 8 vCPUs (AMD EPYC, Intel Xeon).", "r²SCAN+rVV10 single point of a reference in our DFT code, 2 runs (2 atoms): 4 to 6 s each on 8 vCPUs (AMD EPYC)."]}